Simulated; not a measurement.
{"material": "amorphous SiO₂/largely crystalline HfO₂ with an oxide layer of Ho, at 10.9×10¹⁴ cations/cm²", "family": "thinner and thicker dipole layers between amorphous silica and largely crystalline hafnia", "design": {"dopant": "Ho", "codopant": null, "share": 50, "cations": 12}, "added_cations_1e14_per_cm2": {"Ho": 10.88}, "method": "Learned potentials made this structure. NEP89 quenched the two films, and PET-MAD relaxed them, and then, with every mass set to 25 u, melted the middle of the stack at 5000 K, held it at 3200 K for 4.5 ps, cooled it to 1400 K in 9 ps and then to 100 K, and relaxed it. r²SCAN in our DFT code at 500 eV (PAW, Γ point, dipole correction) then relaxed it for up to 12 steps, towards 0.12 eV/Å. Atoms tagged 0 stayed where the potentials put them, and those tagged 2 moved as one body. The undoped stacks' and crystalline oxides' values were calculated beforehand in our DFT code, with the same PAW files. A threshold shift is the vacuum step of a blank, which is the same stack with a layer of HfO₂, less this stack's. The learned potential is poor for open 4f shells, so it melted Y in place of Ho, and only the DFT relaxation tells the two apart. There Ho is trivalent, with its 4f electrons held in the core, so their levels are left out of the gap. The blank's layer has as many cations as this one. What HSE06 adds to the blank is taken from a blank with eight. No cell was tested for whether bonds still join the silica to the hafnia.", "check_against_measurements": "At this dose the method failed its check. With La, Al and Y, mean shifts from the blank were 0.37 V off, where predicting no shift gives 0.29, though the three came out in the measured order. From the stack with no layer, which wasn't the check's zero, they were 0.20 V off. The measured values were interpolated or scaled from other doses, and the other elements and quantities are unchecked at this one. No measured shift was compared for Ho.", "limits": "There is no silicon channel, gate metal or fixed charge, and the layer was put at the interface by hand. The potentials have no explicit long-range electrostatics. PET-MAD's energies favour large dipoles more than r²SCAN's do, so it probably exaggerates differences between layers. The slab's free faces can set its gap. The melt's height is fixed by an assumed volume for each oxide, which the added thickness mostly repeats.", "note": "This is one small glass. Its step scatters from glass to glass by 0.6 to 1.2 V, depending on the layer, so only the mean of many is a prediction. A state's shares are as our DFT code divides it among the atoms, and another division would give other shares.", "caution": "Some of these results are doubtful; see the notes after them.", "zero_of_the_shifts": "The blank only adds HfO₂ to HfO₂, which should shift nothing, yet its vacuum step lies 0.41 ± 0.05 V from that of the stack with no layer, for an unknown cause. So the zero of these shifts is unsure by about that much, and those from the blank were mostly more negative than the measured ones.", "threshold_shift_of_all_cells_V": {"mean": -0.715, "standard_error": 0.075, "cells": 128, "mean_from_the_stack_with_no_layer": -0.305}, "r2SCAN": {"vacuum_step_hafnia_less_silica_eV": -0.911, "slab_gap_eV": 3.878, "highest_filled_state_shares": {"O": 0.95, "Si": 0.0, "Hf": 0.02, "Ho": 0.03}, "lowest_empty_state_shares": {"O": 0.4, "Si": 0.0, "Hf": 0.6, "Ho": 0.0}, "threshold_shift_V": -0.867, "largest_force_left_eV_per_angstrom": 0.057, "dopants": {"Ho": {"effective_coordination_number": 5.52, "oxygen_bond_angstrom": 2.262, "share_of_its_oxygens_on_Si": 0.29, "share_of_its_oxygens_on_Hf": 0.61}}, "Si_O_Si_bridges": 43, "oxygens_on_one_Si": 10, "O_O_bonds": 0}, "structure_from_the_learned_potentials": {"cell_angstrom": [10.5, 10.5, 30.0], "elements": "O O O Si O O Si Si O O O O O O Si O O Si Si O O O Si O O Si Si Si Si O O O Si Si O O O O O O O O O Si O Si O O O O O O Si Si Si O Si O Si O Si O O Si O Si Si O O O O O O O Hf O O O Hf O O O Hf O O O O Hf Hf Hf O Hf Hf Hf O Hf Hf O Hf O Hf Hf O O O Hf Hf O O O O O Hf O O O Hf O O O Hf Hf O Hf O Hf Hf O O O O O O O O O Hf O O O O O O O O Ho O Ho Ho Ho Ho Ho O Ho O O Ho Ho O O O O O O O O Ho O Ho Ho O O O O", "tags": "001010111011001110000110000011110101011110001100110011000111111100001100212122211211121222112121112111212212211112122212222121111112221122221212111111111111111111111111111111", "positions_angstrom": [[1.993, 1.491, 8.844], [4.124, 2.274, 7.448], [0.646, 10.47, 11.252], [9.264, 4.665, 5.923], [9.108, 9.05, 10.125], [5.684, 2.677, 5.416], [4.557, 9.845, 9.531], [2.872, 5.851, 13.028], [8.142, 0.873, 10.262], [8.797, 4.752, 7.478], [4.976, 0.989, 14.12], [0.504, 5.668, 9.473], [2.145, 7.383, 7.908], [10.11, 0.345, 8.6], [6.955, 5.411, 10.565], [5.338, 8.291, 12.726], [3.478, 3.375, 9.82], [0.971, 0.713, 7.837], [4.201, 2.12, 5.842], [4.209, 0.537, 5.48], [8.827, 8.846, 5.933], [4.626, 2.957, 12.298], [8.731, 10.307, 9.181], [0.707, 1.694, 6.554], [6.186, 9.282, 5.912], [2.077, 8.446, 6.675], [9.853, 7.606, 6.243], [4.667, 9.713, 6.3], [5.641, 2.185, 13.344], [10.22, 8.47, 12.575], [10.065, 4.873, 11.841], [6.624, 4.586, 9.173], [0.854, 7.152, 8.872], [9.709, 5.133, 10.295], [7.365, 2.613, 7.547], [7.129, 4.452, 11.831], [4.688, 10.034, 7.889], [3.177, 10.317, 10.227], [2.604, 4.519, 12.117], [0.978, 8.124, 10.143], [6.502, 3.178, 14.29], [10.065, 7.369, 7.869], [2.804, 2.816, 5.269], [7.881, 3.848, 8.464], [5.71, 0.158, 10.326], [6.969, 0.405, 11.304], [1.689, 9.894, 7.28], [1.978, 3.761, 7.546], [2.258, 1.947, 11.613], [5.733, 6.318, 11.068], [3.549, 8.567, 6.0], [7.71, 10.076, 7.936], [2.274, 0.328, 11.464], [3.262, 3.211, 11.46], [2.926, 2.761, 8.415], [8.186, 3.61, 5.25], [1.425, 3.113, 6.16], [4.683, 8.305, 9.995], [6.825, 8.648, 13.398], [7.676, 7.254, 13.469], [4.715, 7.531, 11.423], [9.023, 3.69, 9.707], [7.414, 9.689, 12.26], [10.444, 8.965, 11.074], [9.304, 6.249, 5.507], [7.235, 2.443, 5.925], [7.643, 9.903, 6.326], [7.726, 0.898, 5.634], [8.397, 6.146, 10.244], [4.186, 5.738, 14.021], [0.268, 4.088, 5.59], [0.856, 7.983, 5.691], [8.167, 4.694, 24.697], [7.02, 8.056, 20.933], [1.623, 2.941, 24.321], [4.547, 8.217, 20.963], [8.165, 1.194, 24.693], [0.152, 9.942, 22.936], [9.538, 8.191, 23.222], [2.159, 2.803, 18.693], [2.203, 1.287, 20.627], [0.15, 2.943, 22.934], [3.45, 8.308, 18.802], [7.387, 6.415, 18.995], [9.91, 4.673, 21.138], [2.874, 9.949, 22.738], [10.028, 6.411, 19.075], [1.624, 9.942, 24.324], [1.624, 6.44, 24.317], [6.874, 6.441, 24.325], [8.002, 8.433, 17.516], [0.859, 2.865, 20.558], [4.29, 8.194, 23.22], [3.497, 1.157, 19.02], [2.918, 8.194, 24.69], [5.915, 9.808, 20.752], [5.831, 6.435, 20.543], [1.971, 7.841, 20.267], [6.871, 2.941, 24.322], [2.239, 9.94, 18.733], [5.959, 3.062, 20.761], [8.569, 4.543, 19.518], [0.475, 1.193, 24.75], [4.499, 6.378, 18.922], [2.918, 4.691, 24.688], [9.538, 1.192, 23.222], [8.518, 8.274, 19.558], [5.727, 8.196, 24.75], [5.4, 2.941, 22.932], [10.008, 9.596, 19.083], [7.485, 10.121, 19.567], [1.852, 1.498, 14.825], [3.45, 4.491, 19.047], [2.876, 6.443, 22.734], [2.907, 4.868, 17.163], [5.402, 6.444, 22.935], [4.285, 1.191, 23.222], [0.477, 4.695, 24.747], [0.31, 3.674, 16.158], [8.126, 9.942, 22.739], [6.873, 9.942, 24.322], [9.536, 4.692, 23.222], [8.168, 8.192, 24.695], [1.537, 2.187, 16.632], [0.477, 8.189, 24.748], [0.682, 6.449, 20.77], [7.896, 6.483, 16.895], [0.151, 0.92, 17.146], [7.024, 4.828, 20.901], [10.08, 1.271, 21.022], [4.753, 2.918, 19.125], [8.124, 6.442, 22.739], [0.152, 6.441, 22.928], [5.726, 4.692, 24.747], [7.558, 2.738, 19.647], [3.404, 1.166, 17.014], [4.289, 4.692, 23.218], [5.724, 1.191, 24.748], [2.871, 2.938, 22.735], [2.917, 1.194, 24.698], [4.55, 4.697, 21.028], [8.122, 2.946, 22.738], [9.877, 8.082, 21.16], [5.404, 9.943, 22.929], [2.075, 7.384, 17.517], [3.373, 10.417, 15.027], [4.361, 8.623, 16.815], [0.409, 0.11, 13.798], [6.484, 9.932, 16.897], [1.017, 9.91, 20.723], [8.995, 1.146, 18.816], [8.675, 2.883, 15.766], [2.547, 10.167, 12.89], [6.444, 5.357, 13.806], [7.732, 1.212, 16.98], [9.42, 1.754, 14.005], [0.628, 5.514, 17.207], [0.602, 9.084, 17.204], [8.522, 4.641, 17.432], [6.684, 9.271, 14.864], [9.767, 6.829, 16.037], [1.845, 4.837, 20.213], [1.323, 9.382, 15.276], [1.616, 6.21, 13.959], [4.86, 9.992, 19.02], [5.093, 1.182, 21.114], [9.923, 6.459, 13.701], [6.827, 1.699, 12.255], [3.974, 6.532, 16.135], [8.756, 3.188, 12.54], [3.275, 6.979, 11.882], [8.646, 4.668, 14.251], [6.207, 6.13, 15.962], [10.098, 3.174, 19.055]]}, "structure_after_r2SCAN": {"cell_angstrom": [10.5, 10.5, 30.0], "elements": "O O O Si O O Si Si O O O O O O Si O O Si Si O O O Si O O Si Si Si Si O O O Si Si O O O O O O O O O Si O Si O O O O O O Si Si Si O Si O Si O Si O O Si O Si Si O O O O O O O Hf O O O Hf O O O Hf O O O O Hf Hf Hf O Hf Hf Hf O Hf Hf O Hf O Hf Hf O O O Hf Hf O O O O O Hf O O O Hf O O O Hf Hf O Hf O Hf Hf O O O O O O O O O Hf O O O O O O O O Ho O Ho Ho Ho Ho Ho O Ho O O Ho Ho O O O O O O O O Ho O Ho Ho O O O O", "tags": "001010111011001110000110000011110101011110001100110011000111111100001100212122211211121222112121112111212212211112122212222121111112221122221212111111111111111111111111111111", "positions_angstrom": [[1.993, 1.491, 8.844], [4.124, 2.274, 7.448], [0.553, 10.424, 11.195], [9.264, 4.665, 5.923], [9.063, 8.994, 10.038], [5.684, 2.677, 5.416], [4.51, 9.767, 9.494], [2.725, 5.73, 12.836], [8.091, 0.828, 10.269], [8.797, 4.752, 7.478], [4.86, 0.787, 14.012], [0.493, 5.654, 9.434], [2.145, 7.383, 7.908], [10.11, 0.345, 8.6], [6.915, 5.356, 10.5], [5.177, 8.174, 12.621], [3.516, 3.327, 9.815], [0.971, 0.713, 7.837], [4.201, 2.12, 5.842], [4.209, 0.537, 5.48], [8.827, 8.846, 5.933], [4.575, 2.918, 12.326], [8.723, 10.306, 9.167], [0.707, 1.694, 6.554], [6.186, 9.282, 5.912], [2.077, 8.446, 6.675], [9.853, 7.606, 6.243], [4.667, 9.713, 6.3], [5.544, 2.026, 13.332], [10.08, 8.385, 12.491], [10.058, 4.802, 11.761], [6.604, 4.617, 9.073], [0.854, 7.152, 8.872], [9.698, 5.108, 10.236], [7.365, 2.613, 7.547], [7.068, 4.273, 11.658], [4.688, 10.034, 7.889], [3.065, 10.142, 10.097], [2.451, 4.356, 12.009], [0.952, 8.097, 10.15], [6.351, 3.035, 14.3], [10.065, 7.369, 7.869], [2.804, 2.816, 5.269], [7.881, 3.848, 8.464], [5.596, 0.144, 10.312], [6.883, 0.321, 11.265], [1.689, 9.894, 7.28], [1.978, 3.761, 7.546], [2.31, 1.775, 11.538], [5.668, 6.197, 11.051], [3.549, 8.567, 6.0], [7.71, 10.076, 7.936], [2.22, 0.17, 11.367], [3.237, 3.089, 11.428], [2.926, 2.761, 8.415], [8.186, 3.61, 5.25], [1.425, 3.113, 6.16], [4.702, 8.214, 9.904], [6.7, 8.464, 13.226], [7.526, 7.055, 13.268], [4.609, 7.406, 11.309], [9.016, 3.648, 9.68], [7.296, 9.516, 12.103], [10.36, 8.914, 11.021], [9.304, 6.249, 5.507], [7.235, 2.443, 5.925], [7.643, 9.903, 6.326], [7.726, 0.898, 5.634], [8.37, 6.102, 10.229], [4.058, 5.598, 13.779], [0.268, 4.088, 5.59], [0.856, 7.983, 5.691], [7.918, 4.433, 24.22], [6.789, 7.809, 20.493], [1.373, 2.68, 23.844], [4.319, 7.965, 20.487], [7.915, 0.934, 24.216], [-0.098, 9.682, 22.459], [9.288, 7.931, 22.746], [1.951, 2.543, 18.329], [1.958, 1.023, 20.233], [-0.1, 2.683, 22.457], [3.222, 8.082, 18.4], [7.19, 6.194, 18.563], [9.679, 4.417, 20.678], [2.625, 9.688, 22.261], [9.835, 6.176, 18.629], [1.374, 9.681, 23.847], [1.374, 6.18, 23.84], [6.625, 6.181, 23.848], [7.859, 8.228, 17.113], [0.635, 2.605, 20.129], [4.04, 7.933, 22.743], [3.298, 0.901, 18.656], [2.668, 7.933, 24.213], [5.7, 9.553, 20.31], [5.623, 6.183, 20.066], [1.732, 7.608, 19.854], [6.621, 2.68, 23.845], [2.019, 9.696, 18.347], [5.75, 2.806, 20.294], [8.363, 4.272, 19.07], [0.225, 0.932, 24.273], [4.295, 6.128, 18.442], [2.668, 4.43, 24.211], [9.288, 0.931, 22.745], [8.308, 8.042, 19.142], [5.477, 7.935, 24.273], [5.15, 2.68, 22.455], [9.802, 9.366, 18.684], [7.26, 9.883, 19.108], [1.743, 1.295, 14.504], [3.232, 4.233, 18.624], [2.627, 6.183, 22.257], [2.682, 4.61, 16.759], [5.152, 6.183, 22.458], [4.035, 0.93, 22.745], [0.227, 4.434, 24.27], [0.124, 3.437, 15.799], [7.876, 9.682, 22.262], [6.623, 9.681, 23.845], [9.286, 4.432, 22.746], [7.918, 7.931, 24.218], [1.324, 1.947, 16.29], [0.227, 7.929, 24.271], [0.464, 6.202, 20.324], [7.741, 6.29, 16.494], [-0.081, 0.655, 16.709], [6.799, 4.572, 20.423], [9.839, 1.018, 20.572], [4.548, 2.676, 18.675], [7.875, 6.181, 22.262], [-0.098, 6.181, 22.451], [5.476, 4.431, 24.27], [7.357, 2.471, 19.206], [3.21, 0.936, 16.679], [4.039, 4.431, 22.741], [5.474, 0.931, 24.271], [2.621, 2.677, 22.258], [2.667, 0.933, 24.221], [4.33, 4.452, 20.564], [7.872, 2.685, 22.261], [9.65, 7.831, 20.712], [5.154, 9.682, 22.452], [1.876, 7.12, 17.147], [3.233, 10.126, 14.824], [4.111, 8.425, 16.41], [0.277, -0.01, 13.639], [6.307, 9.76, 16.647], [0.783, 9.659, 20.285], [8.816, 0.886, 18.389], [8.461, 2.688, 15.468], [2.478, 9.902, 12.723], [6.279, 5.14, 13.572], [7.527, 1.009, 16.634], [9.287, 1.613, 13.738], [0.461, 5.275, 16.809], [0.345, 8.736, 16.821], [8.356, 4.444, 17.012], [6.596, 9.084, 14.678], [9.671, 6.692, 15.715], [1.612, 4.6, 19.762], [1.199, 9.188, 15.024], [1.488, 6.122, 13.776], [4.667, 9.741, 18.58], [4.831, 0.927, 20.635], [9.787, 6.334, 13.485], [6.745, 1.581, 12.251], [3.807, 6.309, 15.857], [8.748, 3.073, 12.303], [3.152, 6.82, 11.654], [8.493, 4.517, 13.999], [6.022, 5.946, 15.658], [9.887, 2.902, 18.606]]}, "notes_on_the_results": {"known_limit": "Where our DFT code holds a lanthanide's 4f shell in the core, it uses pslibrary's PAW files with an added f projector. That projector was set by agreement with VASP, so a repeat in VASP isn't wholly independent. "}, "run_times": ["melt and quench of 2 cells with the learned potential PET-MAD, 64 runs (174 atoms): 2,765 to 5,926 s each on 4 vCPUs (AMD EPYC, Intel Xeon).", "r²SCAN relaxation in our DFT code, 128 runs (174 atoms): 174 to 1,104 s each on 16 vCPUs (AMD EPYC, Intel Xeon).", "HSE06 single point in our DFT code, 4 runs (174 atoms): 585 to 1,023 s each on 16 vCPUs (AMD EPYC, Intel Xeon)."]}